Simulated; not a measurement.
{"formula": "U3Si", "space_group": "I4/mcm", "property": "relaxed structure and ground state", "method": {"name": "optB88-vdW", "program": "VASP 6.6.1", "in_general": "The crystal is relaxed with density functional theory in VASP, a plane-wave PAW code, using optB88-vdW, a nonlocal van der Waals functional, with spin. DFT starts from a learned potential's guess (PET-MAD or PET-OMat) where that lies near the starting structure, and from the starting structure too where the guess goes far. A few collinear magnetic orders are tried wherever a moment survives, and the relaxation keeps the starting symmetry unless such an order lowers it. All this is at 0 K, for perfectly ordered crystals, without zero-point energy, spin–orbit coupling or a Hubbard U. VASP gives the energies, forces and stresses, and our own optimiser moves the atoms and the cell, with the stress corrected for the finite cutoff.", "caveats": ["Spin–orbit coupling, which is left out, splits the 5f bands of uranium, and DFT can miss strong correlation in them, so the real states at the Fermi level may be quite different."]}, "notes": ["Uranium has no stable isotope, so this crystal is radioactive."], "structure": {"cell": {"a": 6.041, "c": 8.596}, "sites": [["U", "4b", 0, 0.5, 0.25], ["U", "8h", 0.2239, 0.7239, 0], ["Si", "4a", 0, 0, 0.25]], "relaxed_in": "optB88-vdW", "starting_structure": "a measured one from the Crystallography Open Database", "before_relaxation": {"space_group": "I4/mcm", "cell": {"a": 6.033, "c": 8.69}, "sites": [["U", "4b", 0, 0.5, 0.25], ["U", "8h", 0.226, 0.726, 0], ["Si", "4a", 0, 0, 0.25]]}}, "values": {"volume_Å3_per_atom": 19.61, "density_g_per_cm3": 15.72, "formation_energy_eV_per_atom": -0.221, "band_gap_eV": 0.0, "magnetic_order": "none"}, "measured": ["Measured at an unlisted temperature: a = 6.033 Å and c = 8.690 Å (Kimmel and Nadiv, Acta Crystallographica B 31, 1351, 1975; COD 2106537). The relaxed volume is 0.8% smaller. In the measured cell, the relaxed fractional coordinates put every atom within 0.02 Å of its measured place."], "notes_on_the_results": {"notes": ["Relaxed U₃Si: space group I4/mcm, 8 atoms in the primitive cell, 19.61 Å³ per atom, 15.72 g/cm³", "Neighbours: U1 has 8 U (4 at 2.88 and 4 at 3.19 Å) and 4 Si at 3.02 Å [cuboctahedron]. U2 has 8 U (2 at 2.88, 4 at 3.04 and 2 at 3.19 Å) and 4 Si at 3.04 Å [cuboctahedron]. Si has 12 U (4 at 3.02 and 8 at 3.04 Å) [cuboctahedron].", "Formation energy: −0.221 eV per atom, from α-U (space group Cmcm) and Si (space group Fd-3m).", "Magnetism: no moments. No lower state came from starting with parallel spins.", "Band gap (optB88-vdW): none, so it is a metal. The density of states at the Fermi level, averaged over about 0.1 eV, is 2.22 per eV per atom. Spin–orbit coupling, which is left out, splits the 5f bands of uranium, and DFT can miss strong correlation in them, so the real states at the Fermi level may be quite different."]}, "run_times": {"this_calculation": ["VASP, optB88-vdW single point, 4 runs (8 atoms): from 44 s (144 k-points, light settings) to 2.3 min (144 k-points, spin-polarised, light settings) on 16 vCPUs (AMD EPYC), summing to 6.5 min.", "The learned potential PET-OMat, finite-difference Hessian to precondition DFT's relaxation (8 atoms): 14 s on 4 vCPUs (AMD EPYC).", "VASP, optB88-vdW relaxation (8 atoms, 5×5×5 k-mesh, 5 steps): 6.5 min on 16 vCPUs (AMD EPYC).", "VASP, optB88-vdW single point with band energies (8 atoms, 7×7×7 k-mesh, bands at 94 k-points): 2.3 min on 16 vCPUs (Intel Xeon).", "Together these used 4.1 vCPU-hours."]}}